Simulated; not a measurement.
{"formula": "YAsO4", "space_group": "I4_1/amd", "property": "electric field gradients and quadrupole couplings", "method": {"name": "r²SCAN", "program": "dft", "known_error": "In our tests on 74 crystals, 83 quadrupole couplings of various elements lay typically 10% from the measured ones, and within 25% four times in five, though small ones can be far off."}, "notes": ["The gradients are for atoms at rest. Vzz is the tensor's principal value of largest size. A coupling is the size of eQVzz/h, for the isotope's tabulated quadrupole moment Q (Stone, IAEA, INDC(NDS)-0833, 2021).", "The remaining notes are on the crystal's structure and ground state.", "The gap in r²SCAN is typically 20 to 30% too narrow, by our tests."], "structure": {"origin_choice": 2, "cell": {"a": 7.066, "c": 6.298}, "sites": [["Y", "4a", 0, 0.75, 0.125], ["As", "4b", 0, 0.25, 0.375], ["O", "16h", 0, 0.0686, 0.2009]], "relaxed_in": "r²SCAN", "starting_structure": "a calculated one from the Materials Project"}, "values": {"sites": {"Y": {"Vzz_1e21_V_per_m2": 0.013, "asymmetry": 0.0}, "As": {"Vzz_1e21_V_per_m2": -3.61, "asymmetry": 0.0, "Vzz_axis": "along c", "isotope": "75As", "quadrupole_coupling_size_MHz": 27.2, "highest_NQR_line_MHz": 13.6}, "O": {"Vzz_1e21_V_per_m2": 12.7, "asymmetry": 0.1, "isotope": "17O", "quadrupole_coupling_size_MHz": 7.87, "highest_NQR_line_MHz": 2.36}}}, "ground_state": {"method": "r²SCAN", "program": "dft", "energy_above_hull_meV_per_atom": 0, "magnetic_order": "none"}, "notes_on_the_results": {"notes": ["By Löwdin's projections, As's p orbital along the axis of Vzz holds 0.66 electrons, and the two across it 0.67 each on average. These counts move charge from anions to cations, so they compare only between sites with like neighbours, and to about 0.03 electron. So small an imbalance says little about the gradient."]}, "run_times": {"this_property": ["r²SCAN single point with electric field gradients (12 atoms, 256 k-points): 5 s on 4 vCPUs (AMD EPYC).", "r²SCAN single point (12 atoms, 256 k-points): 6 s on 4 vCPUs (AMD EPYC).", "Together these used 44 vCPU-seconds."]}}